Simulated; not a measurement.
{"formula": "Ag2GeSbS4", "space_group": "Pmn2_1", "property": "orbital make-up of the electronic states", "method": {"name": "r²SCAN, with Löwdin's projections of the states", "program": "our DFT code", "known_error": "In our tests on 61 crystals, our DFT code and VASP agreed within 0.05 eV on a centre and 1 point on a share nine times in ten, but another choice of orbitals often changes a share by 10 to 60% of itself, and typically moves a centre by 0.1 eV, or by 0.3 for an early metal's d and 0.7 for a metal's p."}, "notes": ["Our DFT code projects the states on free atoms' orbitals, made orthogonal by Löwdin's method, and our own script averages over energy, so counts and shares are approximate.", "A shell's centre is the mean energy of the middle 80% of its filled states, over all its element's atoms, and its marks are the means around their 10% and 90% points. Its count includes its share of the bonds, so a formally empty shell has one too.", "Energies are from the Fermi level, and states are counted down to −12 eV, or −17 for Ge 4s, Ge 4p, Sb 5s, Sb 5p and S 3p. A shell may have gaps between its marks, so its centre is a mean and needn't be a level. Weight in a distant band can pull a mark far out, and the centre too.", "Densities of states are of both spins, and are converged to about 5%, except beside narrow peaks and in dips. Those at the Fermi level are averaged over about 0.1 eV, so beside a steep edge they take in its tail.", "The rest of the states lies in shells that aren't named, such as most elements' outer s, or in no orbital, as between the atoms. Most metals' empty p shells aren't projected on, so their neighbours' counts and shares take in part of that weight.", "These states are calculated without spin–orbit coupling, which would split Sb 5p."], "caution": "The crystal's structure or ground state is in some doubt; see the notes after the results.", "values": {"filled_shells": {"Ag 4d": {"electrons_per_atom": 9.8, "centre_eV": -4.25, "lower_mark_eV": -5.6, "upper_mark_eV": -2.5}, "Ge 4s": {"electrons_per_atom": 1.2, "centre_eV": -11.35, "lower_mark_eV": -15.7, "upper_mark_eV": -5.9}, "Ge 4p": {"electrons_per_atom": 2.2, "centre_eV": null, "lower_mark_eV": null, "upper_mark_eV": -2.9}, "Sb 5s": {"electrons_per_atom": 1.9, "centre_eV": -9.07, "lower_mark_eV": -12.6, "upper_mark_eV": -3.1}, "Sb 5p": {"electrons_per_atom": 2.6, "centre_eV": -3.83, "lower_mark_eV": null, "upper_mark_eV": -0.4}, "S 3p": {"electrons_per_atom": 4.7, "centre_eV": -4.25, "lower_mark_eV": -7.2, "upper_mark_eV": -1.8}}, "states_at_the_fermi_level_per_eV_per_atom": 0.15, "mean_states_per_eV_per_atom_in_ranges_from_the_fermi_level": {"−1.5 to 0 eV": 0.12, "−0.3 to 0 eV": 0.14, "0 to 0.3 eV": 0.2, "0 to 1.5 eV": 0.26}, "shares_at_the_fermi_level_percent": {"Sb 5p": 52, "S 3p": 28, "Ge 4s": 6, "Ge 4p": 4, "Ag 4d": 2, "Sb 5s": 1, "the rest": 8}, "states_at_the_fermi_level_per_eV_per_atom_of_its_element": {"Ag 4d": 0.012, "Ge 4s": 0.069, "Ge 4p": 0.048, "Sb 5s": 0.009, "Sb 5p": 0.62, "S 3p": 0.085}}, "structure": {"cell": {"a": 8.938, "b": 6.484, "c": 6.566}, "sites": [["Ag", "4b", 0.2372, 0.1519, 0], ["Ge", "2a", 0, 0.3597, 0.5165], ["Sb", "2a", 0, 0.6922, 0.9718], ["S", "2a", 0, 0.3211, 0.8649], ["S", "2a", 0, 0.6953, 0.4637], ["S", "4b", 0.209, 0.2172, 0.391]], "relaxed_in": "r²SCAN", "starting_structure": "a calculated one from the Alexandria database"}, "ground_state": {"method": "r²SCAN", "program": "our DFT code", "energy_above_hull_meV_per_atom": 118, "magnetic_order": "none"}, "notes_on_the_results": {"notes": ["Part of Ge 4p lies far down, among the s bands, which pull its lower mark down to −14.4 eV, and can pull its centre too, which comes out at −7.71 eV, so neither is given as a value.", "Part of Sb 5p lies far down, among the s bands, which pull its lower mark down to −10.0 eV, so that isn't given as a value.", "Within 1.5 eV of the Fermi level the density of states, per eV and atom and averaged over about 0.1 eV, is highest (0.59) at the lower end of that range. Unaveraged, it is under 0.002, as in a gap or a very light band, from about −1.24 to −0.89 eV.", "The remaining notes are on the crystal's structure and ground state.", "The crystal's relaxation moved far from the starting structure.", "Started from a learned potential's guess instead, DFT relaxes the crystal into another form, with space group Pmn2_1 and 22.67 Å³ per atom, which is 26 meV per atom lower, and which the energy above the hull doesn't count."]}, "run_times": {"this_property": ["Our DFT code, r²SCAN single point with density of states (16 atoms, 144 k-points, 800-point k-mesh for the density of states): 94 s on 16 vCPUs (AMD EPYC)."]}}